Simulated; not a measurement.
{"formula": "Sr8Bi4OF2", "space_group": "I4/mmm", "property": "refractive index and optical absorption", "method": {"name": "r²SCAN+rVV10 by independent particles, moved to HSE06's gap, without excitons, local fields, phonons or spin–orbit coupling", "program": "dft", "known_error": "In our tests on 54 crystals with direct gaps over 1.2 eV, it missed the refractive index measured below the gap by 3% on average, while Abbe numbers were about a quarter too high, and absorption near the edge was often only half the measured."}, "notes": ["If p, d or f levels of Bi form a band edge, spin–orbit coupling mixes them, which can brighten a weak or forbidden transition, though not one that parity forbids, and can shrink the spread between polarisations.", "The onsets share the error of HSE06's gap. In our tests on 56 compounds of Tl, Pb or Bi, HSE06 without spin–orbit coupling missed the measured gap by 0.5 eV on average, and was usually too wide.", "Coordinates of k are in the reciprocal axes of the conventional cell.", "The remaining notes are on the crystal's structure and ground state.", "Without spin–orbit coupling, the gap in r²SCAN+rVV10 of a compound of Pb, Bi or Po can be far wider than the real one, as it is in PbTe and Bi₂Te₃.", "With spin–orbit coupling a gap in r²SCAN+rVV10 is usually too narrow, so it needn't be nearer the real one than the gap without."], "caution": "Some of these results are doubtful; see the notes after them.", "structure": {"cell": {"a": 4.954, "c": 36.17}, "sites": [["Sr", "4c", 0, 0.5, 0], ["Sr", "4d", 0, 0.5, 0.25], ["Sr", "4e", 0, 0, 0.0823], ["Sr", "4e", 0, 0, 0.34], ["Bi", "4e", 0, 0, 0.1778], ["Bi", "4e", 0, 0, 0.4328], ["O", "2a", 0, 0, 0], ["F", "4e", 0, 0, 0.2711]], "relaxed_in": "r²SCAN+rVV10", "starting_structure": "a calculated one, made by putting other elements into a structure from the Materials Project or the Crystallography Open Database and relaxing it with the learned potential PET-OMat"}, "values": {"refractive_index_at_long_wavelengths": 2.78, "electronic_permittivity": 7.74, "refractive_index_at_589_nm": 3.34, "refractive_index_at_589_nm_by_polarisation": {"across c": 3.4, "along c": 3.24}, "birefringence_at_long_wavelengths": 0.106, "birefringence_at_589_nm": 0.155, "abbe_number": null, "onset_of_direct_absorption_at_1_per_μm_eV": 1.58, "onset_above_band_gap_eV": 0.14, "onset_of_direct_absorption_at_10_per_μm_eV": 2.27, "direct_absorption_at_589_nm_per_μm": 8.0, "efficiency_of_an_ideal_solar_cell_0.5_μm_thick_by_direct_absorption_percent": 28.0}, "ground_state": {"method": "r²SCAN+rVV10", "program": "dft", "energy_above_hull_meV_per_atom": 18, "magnetic_order": "none"}, "notes_on_the_results": {"notes": ["Every transition is moved up by 0.20 eV, which makes the least direct gap 1.44 eV, as in HSE06. That is also its band gap.", "The transition across r²SCAN+rVV10's least direct gap, at the zone-boundary point k = (0, 0, 1), is weak: its Kane energy 2|p|²/m is 0.15 eV, as a mean over polarisations (0.22 across c and 0.00 along c). Several states lie at each end, and the Kane energy is summed over those at one end. The first transition at that point whose mean Kane energy is 1 eV or more lies 0.14 eV higher.", "Some polarisation reaches 1 per μm at 1.57 eV, and at 2.09 eV all of them do, a spread of 0.53 eV. By axis, it is first reached at 1.57 eV across c and 2.09 eV along c.", "Up to 8 eV, the mean ε₂, smoothed, has peaks of 13 at 3.3 eV and 9.8 at 4.4 eV.", "Light of 589 nm lies above the direct gap, so the index there is the real part of a complex one, which we haven't tested and which can change fast with the wavelength. The mean index rises by 0.2251 from 656 to 486 nm, for an Abbe number of 10.4, which doesn't count, since the crystal absorbs at or near those wavelengths.", "Sunlight (AM1.5G) offers 31.4 mA/cm² above the band gap of 1.44 eV, of which a film 500 nm thick on a mirror, with no reflection at its front, absorbs 26.8. With only the radiative loss of a perfect absorber with that gap, a film's efficiency would be 28.0%.", "Spin–orbit coupling, which is left out, narrows the least direct gap by 0.55 eV, and may move the onsets by as much. The absorption at 589 nm could then be much stronger. A solar cell's efficiency could be far from this one."]}, "run_times": {"this_property": ["HSE06 single point with band energies (15 atoms, 49 k-points, bands at 3 k-points): 51 s on 16 vCPUs (AMD EPYC).", "r²SCAN+rVV10 single point with independent-particle optics, 2 runs (15 atoms, 49 k-points): 45 s (1 k-point for the optics, 64 empty bands) and 5.1 min (118 empty bands) on 4 vCPUs (AMD EPYC).", "Together these used 37 vCPU-minutes."]}}